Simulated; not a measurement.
{"formula": "Mn2ZnAs2", "space_group": "C2", "property": "the band gap in LAK, TASK, mTASK or HLE17, semilocal stand-ins for a hybrid", "method": {"name": "a meta-GGA made for gaps, starting from the crystal as relaxed in r²SCAN", "program": "VASP 6.6.1", "settings": {"functional": "LAK"}, "run_in": "LAK", "in_general": "Each meta-GGA is self-consistent on the ground state's structure and magnetic order, without spin–orbit coupling. Against measured gaps, our mean signed errors for s–p semiconductors and for insulators over 4.5 eV were: TASK +0.1 and −0.5 eV, mTASK +0.4 and +0.5, LAK −0.2 and −2.4, HLE17 −0.3 and −1.7, and r²SCAN −0.6 and −2.5. All were low for oxides with empty d shells, and TASK averaged −0.7 in oxides and fluorides. VASP gives the levels, and our own scripts find the band edges. Any check in GPAW calls Libxc through a wrapper of our own for LAK and HLE17, and makes some of its PAW files afresh.", "caveats": ["This follows a structure of 1991, with all the Zn in octahedra. The real crystal may have Zn and Mn mixed."]}, "values": {"band_gap_in_LAK_in_eV": 0.73, "excess_of_the_least_direct_gap_over_the_band_gap_in_LAK_in_eV": 0.11}, "structure": {"cell": {"a": 6.626, "b": 4.449, "c": 6.719, "beta": 100.05}, "sites": [["Mn", "4c", 0.1672, 0, 0.3729], ["Zn", "2a", 0, 0.2421, 0], ["As", "4c", 0.2207, 0.013, 0.7603]], "relaxed_in": "r²SCAN", "starting_structure": "a calculated one from the Materials Project"}, "notes_on_the_results": {"notes": ["Band gap in LAK, by VASP, on the structure and in the magnetic order that r²SCAN gave: 0.73 eV, indirect. The least direct gap is 0.84 eV. That is in the zone of the magnetic cell, which is twice as large as the crystal's primitive cell and folds its bands.", "Band gap in r²SCAN itself, by our DFT code in the ground state: 0.62 eV, indirect.", "Moments within atomic spheres in LAK: Mn 4.00 μB (r²SCAN has 3.95)."]}, "run_times": {"this_calculation": ["VASP, LAK ground state and band-edge search, including its r²SCAN start (10 atoms, 120 k-points, spin-polarised): 55 min on 16 vCPUs (AMD EPYC)."]}}